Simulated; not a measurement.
{"formula": "MgMn2(PO4)2F2", "space_group": "P-1", "property": "electric field gradients and quadrupole couplings", "method": {"name": "r²SCAN+U (U = 1.7 eV on Mn)", "program": "dft", "known_error": "In our tests on 74 crystals, none a known magnet or with a U, 83 quadrupole couplings lay typically 10% from the measured ones, but small ones can be far off, and in four salts with nearly degenerate d orbitals Fe's Mössbauer splittings were mostly 1.6 to 3 times too large."}, "notes": ["The gradients are for atoms at rest. Vzz is the tensor's principal value of largest size. A coupling is the size of eQVzz/h, for the isotope's tabulated quadrupole moment Q (Stone, IAEA, INDC(NDS)-0833, 2021). A site's number counts its element's sites in the structure's order.", "The gradients are those of the magnetic state, whose order, uneven filling of the orbitals or slight distortion can give a site a gradient or an asymmetry that the structure's symmetry forbids. Where it makes a site's atoms differ, the largest is given. An NQR line leaves out the hyperfine field of that order, which would split it.", "The remaining notes are on the crystal's structure and ground state.", "In our tests on oxides, the gap in r²SCAN with a U missed measured ones by 0.5 eV on average, and was about as often too wide as too narrow.", "r²SCAN+U can choose the wrong magnetic order, or give one to a crystal that really has none."], "caution": "Some of these results are doubtful; see the notes after them.", "values": {"sites": {"Mg": {"Vzz_1e21_V_per_m2": -1.17, "asymmetry": 0.69, "isotope": "25Mg", "quadrupole_coupling_size_MHz": 5.64, "highest_NQR_line_MHz": 1.57}, "Mn1": {"Vzz_1e21_V_per_m2": -4.11, "asymmetry": 0.18, "Vzz_axis": "towards a neighbouring F", "isotope": "55Mn", "quadrupole_coupling_size_MHz": 32.8, "highest_NQR_line_MHz": 9.78}, "Mn2": {"Vzz_1e21_V_per_m2": -4.67, "asymmetry": 0.69, "Vzz_axis": "at 89° to its shortest bond (to O)", "isotope": "55Mn", "quadrupole_coupling_size_MHz": 37.3, "highest_NQR_line_MHz": 10.4}, "P": {"Vzz_1e21_V_per_m2": -2.81, "asymmetry": 0.59}, "O1": {"Vzz_1e21_V_per_m2": 10.4, "asymmetry": 0.63, "isotope": "17O", "quadrupole_coupling_size_MHz": 6.42, "highest_NQR_line_MHz": 1.81}, "O2": {"Vzz_1e21_V_per_m2": 10.3, "asymmetry": 0.6, "isotope": "17O", "quadrupole_coupling_size_MHz": 6.4, "highest_NQR_line_MHz": 1.81}, "O3": {"Vzz_1e21_V_per_m2": 10.7, "asymmetry": 0.25, "isotope": "17O", "quadrupole_coupling_size_MHz": 6.63, "highest_NQR_line_MHz": 1.96}, "O4": {"Vzz_1e21_V_per_m2": 10.9, "asymmetry": 0.2, "isotope": "17O", "quadrupole_coupling_size_MHz": 6.76, "highest_NQR_line_MHz": 2.01}, "F": {"Vzz_1e21_V_per_m2": -5.94, "asymmetry": 0.85}}}, "structure": {"cell": {"a": 5.084, "b": 5.345, "c": 7.204, "alpha": 109.44, "beta": 106.89, "gamma": 91.3}, "sites": [["Mg", "1a", 0, 0, 0], ["Mn", "1c", 0, 0.5, 0], ["Mn", "1f", 0.5, 0, 0.5], ["P", "2i", 0.3951, 0.5924, 0.745], ["O", "2i", 0.1919, 0.6776, 0.8738], ["O", "2i", 0.3037, 0.317, 0.0982], ["O", "2i", 0.341, 0.2888, 0.6483], ["O", "2i", 0.3483, 0.7459, 0.5985], ["F", "2i", 0.134, 0.8858, 0.2357]], "relaxed_in": "r²SCAN+U (U = 1.7 eV on Mn)", "starting_structure": "a calculated one from the Materials Project"}, "ground_state": {"method": "r²SCAN+U", "program": "dft", "energy_above_hull_meV_per_atom": 55, "magnetic_order": "antiferromagnetic"}, "notes_on_the_results": {"notes": ["By Löwdin's projections, Mn1's d orbitals hold 4.97 electrons, and dxy + dx²−y² − (dxz + dyz)/2 − dz² is −0.41, with z along the axis of Vzz; Mn2's d orbitals hold 4.90 electrons, and dxy + dx²−y² − (dxz + dyz)/2 − dz² is −0.45, with z along the axis of Vzz. These counts move charge from anions to cations, so they compare only between sites with like neighbours, and to about 0.03 electron. A positive imbalance makes Vzz more positive, but uneven p orbitals, which aren't counted, often outweigh it.", "Where the asymmetry is near 1, Vzz's sign and axis say little.", "The remaining notes are on the crystal's structure and ground state.", "Learned potentials relaxed some other structures of this formula and put them higher, and DFT didn't calculate them, so one may still be lower.", "The electrons with a U may settle in several states, and this is the lowest that a search found in this cell."]}, "run_times": {"this_property": ["r²SCAN+U single point with electric field gradients (30 atoms, 120 k-points, spin-polarised): 93 s on 16 vCPUs (AMD EPYC).", "r²SCAN+U single point (30 atoms, 120 k-points, spin-polarised): 90 s on 16 vCPUs (AMD EPYC).", "Together these used 49 vCPU-minutes."]}}